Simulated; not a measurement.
{"formula": "La4Si2O7S3", "space_group": "I4_1/amd", "property": "point defect", "of": {"defect": "Mg on La's site", "site": ["La", "16h", 0, 0.0124, 0.3424]}, "method": {"name": "r²SCAN supercell at one k-point, searched from several starting structures in PBEsol, corrected for its size, and set against HSE06's band edges", "program": "VASP 6.6.1, with our DFT code for the band edges and the permittivity, and pydefect 0.10.1 for the correction", "known_error": "Twenty-four acceptors' levels were 0.26 eV from measured ones on average, and mostly too deep; formation energies were 0.5 eV off for Schottky and Frenkel pairs, nearly all in halides, and a like calculation of neutral oxygen vacancies was 0.8 eV off."}, "notes": ["Charges from +1 to −1 were calculated, in a supercell of 64 atoms whose images lie 11.2 Å apart. There, at one mean-value k-point, away from Γ, VASP relaxed twelve defect structures with PBEsol, and then, with r²SCAN, the best at each charge that the defect held. A relaxation stops, often at its first step in the second functional, once it is predicted to gain under 4 meV more in the first or 8 meV in the second, and that gain is counted. One that runs out of steps may have up to 50 meV left. The size correction (after Kumagai and Oba) uses a static permittivity of 17.3 to 18.4 by axis. Of two sites it is on the one that is lowest at a charge of −1, by 0.29 eV in PBEsol. Its other charges were started only there, and on another site its levels may differ.", "This Mg has no valence electron left to give once the defect's charge is −1, so at +1 the further holes are on the host's atoms. Only the nearest neighbours are listed, so longer bonds may be left out. HSE06 often makes so wide a gap too narrow, by a few tenths of an eV or, in the widest, by over 2 eV, so levels may lie further from one edge or both than is given, and one just inside the true gap may be missed. The edges' error also passes into the formation energies of charged states, and of those with a shallow or localised carrier.", "The remaining notes are on the crystal's structure and ground state.", "The gap in r²SCAN is typically 20 to 30% too narrow, by our tests."], "caution": "Some of these results are doubtful; see the notes after them.", "structure": {"origin_choice": 2, "cell": {"a": 12.159, "c": 14.443}, "sites": [["La", "16g", 0.1709, 0.4209, 0.875], ["La", "16h", 0, 0.0124, 0.3424], ["Si", "16h", 0, 0.1266, 0.0977], ["O", "8e", 0, 0.25, 0.1435], ["O", "16h", 0, 0.0264, 0.1742], ["O", "32i", 0.1164, 0.11, 0.044], ["S", "4a", 0, 0.75, 0.125], ["S", "4b", 0, 0.25, 0.375], ["S", "16f", 0.3506, 0, 0]], "relaxed_in": "r²SCAN", "starting_structure": "a measured one from the Crystallography Open Database"}, "values": {"host_band_gap_eV": 3.74, "stable_charges": [1, -1], "further_charges_may_be_stable": true, "transition_levels": [{"charges": "+1/-1", "above_valence_band_eV": 0.89, "below_conduction_band_eV": 2.86}], "formation_energy_with_fermi_level_at_valence_band_top_eV": {"+1": 0.98, "-1": 2.76}, "formation_energy_with_fermi_level_in_mid_gap_eV": 0.89, "growth_for_these_energies": {"favours_the_defect": "most", "chemical_potentials_from_elements_at_0_K_eV": {"Mg": -3.72, "La": -6.45}, "in_equilibrium_with": ["elemental S", "solid LaS₂ from the Materials Project", "solid Mg₂SiO₄ from the Materials Project", "solid MgSiO₃ from the Materials Project"]}}, "ground_state": {"method": "r²SCAN", "program": "our DFT code", "energy_above_hull_meV_per_atom": 0, "magnetic_order": "none"}, "notes_on_the_results": {"notes": ["Aligned by the mean electrostatic potential, HSE06's valence-band top lies 0.42 eV below r²SCAN's, and its conduction-band bottom 0.32 eV above r²SCAN's, whose gap is 3.01 eV with the supercell's settings. Unless it is said below, a deep level stays put while those edges move, so its depth changes by that edge's shift.", "The level (+1/−1) takes more than one electron at once, but there the charge 0 lies 0.09 eV higher with its hole self-trapped (and its self-interaction taken out), so near that a negative U isn't shown.", "At a charge of −1, it has 2 O at 2.05 to 2.16 Å and 3 S at 2.68 to 2.72 Å, where La had 3 O at 2.44 to 2.56 Å and 3 S at 2.92 Å (of which 1 O is now 3.53 Å away and 1 S is now 3.84 Å away), and lies 0.9 Å off the site. At a charge of +1, it has 3 O at 1.98 to 2.04 Å and 2 S at 2.49 to 3.05 Å, where La had 3 O at 2.44 to 2.56 Å and 3 S at 2.92 Å (of which 1 S is now 3.52 Å away), and lies 0.7 Å off the site, and one S atom has moved 1.4 Å towards the defect's site, and two S have formed a bond of 2.11 Å.", "The following capture's numbers are only for information, and aren't settled, since one of its two states is never stable. At a charge of 0 the defect can capture an electron from the conduction-band bottom, which frees 2.94 eV. The atoms then move, by 3.1 amu^½ Å in mass-weighted distance, and give 0.67 eV to phonons, so the emission peaks at 2.27 eV. Of that relaxation, 0.27 eV is the correction for the cell's size, mostly for the ions' polarisation beyond it. The motion and its forces are only those within the cell. By the forces that set off that motion, the phonons' mean energy is 32 meV, and so the Huang–Rhys factor is 21. That makes the band 0.35 eV wide at half its height in the cold, and 0.47 eV at 300 K. The two states' parabolas cross 1.9 eV up, which is the classical barrier to capture without light. Any error in HSE06's gap passes into these energies. This capture is at the level (0/−1), 0.80 eV above the valence-band top and 2.94 eV below the conduction-band bottom. That isn't among the levels above, since the state at a charge of 0 misses being stable by 0.09 eV where it comes nearest. In that state the hole traps itself. 74% of its orbital is on one S, with 6% on another S nearby. The first S's bond to Mg, of 2.72 Å, shortens by 0.07 Å, and its 3 bonds to La, of 2.90 to 3.01 Å, lengthen by between 0.11 and 0.30 Å. The S moves 0.18 Å relative to those neighbours.", "Much of the conduction-band bottom lies on La, whose 4f levels r²SCAN misplaces, so the defect's levels are less sure than usual. Not every starting structure settled in the search for a distortion that traps a hole at a charge of −1, so a lower state at a charge of 0 may have been missed.", "These further numbers aren't settled. At a charge of 0 the search for a trapped hole found one that is bound by 0.92 eV, but its atoms hadn't come to rest. The distortion that traps the hole costs 0.77 eV, so that its light would peak at 2.05 eV.", "With the Fermi level at the valence-band top, the formation energy is 1.96 eV at a charge of 0. By these runs that charge is never stable.", "O₂ is taken as no richer than at 1000 K and 1 bar, and all else is at 0 K. With the Fermi level less than 0.99 eV below the conduction-band bottom its energy is below zero, so it would form until it had pushed the Fermi level back."]}, "run_times": {"this_property": ["Our DFT code, r²SCAN single point (64 atoms, 2×2×2 k-mesh): 18 s on 4 vCPUs (AMD EPYC 9R45).", "Our DFT code, HSE06 single point with band energies (64 atoms, 2×2×2 k-mesh, bands at 1 k-point): 7.5 min on 32 vCPUs (Intel Xeon).", "Our DFT code, r²SCAN single point with band energies (64 atoms, 16 k-points, bands at 4 k-points): 15 s on 16 vCPUs (Intel Xeon).", "Our DFT code, r²SCAN DFPT Γ-point phonons, permittivity and Born charges with their ground state (64 atoms, 16 k-points, further k-points of its own for the field's response): 5.3 min on 16 vCPUs (AMD EPYC).", "pydefect, finite-size charge corrections, 25 runs: 2 to 3 s each on 4 vCPUs, summing to 61 s.", "Its runs, timed or not, include those on the perfect crystal, and any on an element, but not those behind its hull of competing phases."]}}